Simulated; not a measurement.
{"formula": "La4AuGa", "space_group": "P2_1/m", "property": "magnetic ground state among collinear orders", "method": {"name": "r²SCAN", "program": "dft", "known_error": "On metals with no moment on V to Ni or in an f shell in our tests, it told rightly whether a magnet has a net moment or is an antiferromagnet in 4 of 7, gave moments to 7 of 18 that have no magnetic order, and made weak magnets' moments several times too large. Its competing phases and elements may have used any of our builds. Put on one zero, their energies agreed within 0.13 meV per atom in nine of ten, but about one magnetic run in fifty ended in another state."}, "notes": ["The moments are spins alone, and a site's is that within a sphere whose radius is about 0.4 of its atom's shortest bond.", "A label such as La1 counts that element's sites, in the structure's order.", "The values with spin–orbit coupling rest on a further run, with no atom moved and the spins started along c. All the others leave it out.", "The polarisation is averaged over about 0.1 eV."], "caution": "Some of these results are doubtful; see the notes after them.", "structure": {"cell": {"a": 6.06, "b": 6.76, "c": 9.173, "beta": 103.9}, "sites": [["La", "2e", 0.1986, 0.25, 0.0524], ["La", "2e", 0.6919, 0.25, 0.66], ["La", "4f", 0.2242, 0.5148, 0.6905], ["Au", "2e", 0.662, 0.25, 0.9817], ["Ga", "2e", 0.2635, 0.25, 0.3976]], "relaxed_in": "r²SCAN", "starting_structure": "a calculated one from the Alexandria database"}, "values": {"magnetic_order": "ferromagnetic", "kind_of_order_is_decided_in_this_method": false, "net_moment_μB_per_formula_unit": 0.65, "magnetisation_T": 0.042, "site_moments_μB": {"La1": 0.1, "La2": 0.04, "La3": 0.04}, "spin_polarisation_at_fermi_level_percent": 4, "with_spin_orbit": {"net_spin_moment_μB_per_formula_unit": 0.68}, "without_it_on_the_same_k_points": {"net_spin_moment_μB_per_formula_unit": 0.71}, "list_of_orders": [{"order": "parallel spins", "energy_meV_per_magnetic_atom": 0}, {"order": "no moments", "energy_meV_per_magnetic_atom": 19.7}]}, "ground_state": {"method": "r²SCAN", "program": "dft", "energy_above_hull_meV_per_atom": 85}, "notes_on_the_results": {"notes": ["A second start reached a lower form with another magnetic state, so the kind of order isn't decided.", "By their coarse meshes of k-points, the list's energies can be several meV off.", "Started from a learned potential's guess instead, DFT relaxes the crystal into another form, with space group P2_1/m and 29.77 Å³ per atom, which is 32 meV per atom lower, and which the energy above the hull doesn't count. That form has no moments.", "DFT often gives a metal weak moments that the real one lacks, so this one's may not be real.", "This is the lowest state found from eight collinear starts. The list's distances and energies, per magnetic atom, are from rougher runs with fewer k-points, on the structure relaxed from parallel spins. With the two compared states relaxed and with the full k-points, the best other state lies 7.8 meV per magnetic atom higher. Most of the moment lies outside the spheres of the atoms that count as magnetic, so these energies aren't couplings between those atoms' spins. The atoms that count as magnetic here are 1/4 of the La."]}}